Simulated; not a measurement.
{"formula": "Fe13O14", "space_group": "R-3", "property": "plasma frequency and Fermi velocity", "method": {"name": "r²SCAN+U (U = 2.5 eV on Fe)", "program": "The DFT code and BoltzTraP2 26.3.1", "known_error": "In our tests on 28 metals, its plasma frequencies missed the measured ones by 13% in the median and were mostly too high, most of all in the magnets Fe and FeSn, at 1.7 and 2.6 times the measured."}, "notes": ["BoltzTraP2 interpolated the bands from 366 irreducible k-points. The sums over the Fermi surface are at 300 K, without spin–orbit coupling. The plasma frequency is Drude's, unscreened. All electrons are taken to have one mean free path λ, which isn't calculated. Correlations that make electrons heavier are left out.", "These figures depend on the U, and this method can leave a real Mott insulator metallic.", "These are the figures of the magnetic order that is given, and can change much with that order.", "The remaining notes are on the crystal's structure and ground state.", "r²SCAN+U can choose the wrong magnetic order, or give one to a crystal that really has none."], "caution": "Some of these results are doubtful; see the notes after them.", "structure": {"cell": {"a": 8.015, "c": 15.023}, "sites": [["Fe", "3a", 0, 0, 0], ["Fe", "18f", 0.0545, 0.2297, 0.6613], ["Fe", "18f", 0.0474, 0.2479, 0.1678], ["O", "6c", 0, 0, 0.2416], ["O", "18f", 0.0416, 0.2256, 0.918], ["O", "18f", 0.0456, 0.2606, 0.4116]], "relaxed_in": "r²SCAN+U (U = 2.5 eV on Fe)", "starting_structure": "a calculated one from the Materials Project"}, "values": {"plasma_frequency_eV": 0.3, "rms_fermi_velocity_1e5_m_per_s": 0.24, "resistivity_times_mean_free_path_1e-16_ohm_m2": 147, "lowest_plasma_frequency_eV": 0.14, "highest_plasma_frequency_eV": 0.36, "resistivity_times_mean_free_path_along_best_axis_1e-16_ohm_m2": 108, "resistivity_times_mean_free_path_along_worst_axis_1e-16_ohm_m2": 533, "spin_polarisation_of_current_percent": 100}, "ground_state": {"method": "r²SCAN+U", "program": "dft", "energy_above_hull_meV_per_atom": 42, "magnetic_order": "ferrimagnetic"}, "notes_on_the_results": {"notes": ["The plasma frequency is 0.36 eV in the ab plane and 0.14 along c, with a root mean square of 0.30.", "The resistivity times λ is 108 × 10⁻¹⁶ Ω m² in the ab plane and 533 along c, with a harmonic mean of 147.", "The mean plasma frequency is 0.30 eV for the majority spin and 0.00 eV for the minority spin, which add in squares. In these sums the two spins have 0.60 and 0.00 states per eV and atom. With one relaxation time, the current's spin polarisation is 100%, in favour of the majority spin.", "A plasma frequency under 0.2 eV may be mostly the k-mesh's noise.", "The remaining notes are on the crystal's structure and ground state.", "The lowest calculated mixture of competing phases rests on the fitted energy of Fe, with which that metal's compounds are usually off by 0.1 eV for each of its atoms, and seldom by over 0.3. Alloys and other metal-rich compounds of Fe are left out in r²SCAN+U, and one of them might lower the mixture.", "The ground state's Fermi level lies less than 0.1 eV below a gap of about 1.1 eV, with 1 hole between them for every 27 atoms.", "The crystal comes out as a metal with its U, which suits insulators: a U favours moments, and an order of charges or orbitals that would open a gap can be missed."]}, "run_times": {"this_property": ["r²SCAN+U single point with band energies, 5 runs (27 atoms, 10×10×10 k-mesh, spin-polarised): from 1.8 min (bands at 56 k-points) to 2.9 min (bands at 366 k-points) on 16 vCPUs (AMD EPYC), summing to 12 min.", "BoltzTraP2, band interpolation and Boltzmann transport, 3 runs (27 atoms, 8 bands): from 3 s (56 irreducible k-points) to 4 s (366 irreducible k-points) on 4 vCPUs (AMD EPYC), summing to 11 s.", "Together these used 3.3 vCPU-hours."]}}